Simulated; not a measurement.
{"series": "Responses to fields and strains: Hf0.5Zr0.5O2 with 6 X on cation sites, in a cell of 32 formula units, stress-free", "what_changes": "the element X", "about": "These values are gathered from the members' own records, and the series may have further members that aren't given here. A pair of members is compared in the methods that have both. The methods disagree on it if two put it in opposite orders, each by more than any stated margin, and it's otherwise too close to tell if one is within that margin. Signs are counted likewise. A percentage is null where the mean size is within the margin. Agreement between methods doesn't show that they're right.", "quantities": [{"quantity": "the polar phase's mean static permittivity", "methods_and_checks": ["DFT, for one domain at 0 K, from structures that the learned potential PET-MAD proposed. Each functional has its own relaxations. Against measurements, the static permittivity of stress-free cells in r²SCAN+rVV10 had errors of −31 to +145% (8 values) in HfO2 and its alloys and −11 to +27% (6 values) in ZrO2 and its alloys."], "members": [{"member": "Si", "note": "No value in r²SCAN+rVV10. It relaxed to a structure nearer to the tetragonal phase."}, {"member": "Ge", "note": "In r²SCAN+rVV10 and PBEsol the polar cell lies 26 to 29% of the way from the pure phase to the monoclinic phase, so its piezoelectric constants can be far from an undistorted one's. In r²SCAN+rVV10 and PBEsol the polar cell would deform if it were wholly free, so its permittivity is only that of a held cell.", "PBEsol": 35.1, "LDA": 26.7}, {"member": "Ce", "r²SCAN+rVV10": 27.5, "r²SCAN": 28.2, "PBEsol": 29.1, "LDA": 27.7, "HSE06": 27.2}, {"member": "Ti", "r²SCAN+rVV10": 30.3, "r²SCAN": 31.4, "PBEsol": 31.3, "LDA": 28.1, "HSE06": 30.2}, {"member": "Sn", "r²SCAN+rVV10": 23.2, "r²SCAN": 23.7, "PBEsol": 24.5, "LDA": 22.8, "HSE06": 23.6}]}, {"quantity": "the polar phase's e33, in C/m²", "methods_and_checks": ["DFT, for one domain at 0 K, from structures that the learned potential PET-MAD proposed. Each functional has its own relaxations. Signs are for an axis along the polarisation, as counted from the fluorite structure. This quantity wasn't checked against measurements in HfO2 or ZrO2."], "members": [{"member": "Si", "note": "No value in r²SCAN+rVV10. It relaxed to a structure nearer to the tetragonal phase."}, {"member": "Ge", "note": "No value in r²SCAN+rVV10. It's unstable against some strain, so nothing that rests on its stiffness is given. In r²SCAN+rVV10 and PBEsol the polar cell lies 26 to 29% of the way from the pure phase to the monoclinic phase, so its piezoelectric constants can be far from an undistorted one's. In r²SCAN+rVV10 and PBEsol the polar cell would deform if it were wholly free.", "LDA": -1.63}, {"member": "Ce", "r²SCAN+rVV10": -1.54, "r²SCAN": -1.3, "PBEsol": -1.27, "LDA": -1.37, "HSE06": -1.23}, {"member": "Ti", "r²SCAN+rVV10": -2.7, "r²SCAN": -2.5, "PBEsol": -2.25, "LDA": -1.91, "HSE06": -2.58}, {"member": "Sn", "r²SCAN+rVV10": -2.68, "r²SCAN": -2.49, "PBEsol": -2.45, "LDA": -2.32, "HSE06": -2.79}], "agreement": {"margin": 0.015, "all methods": {"on_each_member's_sign": {"agree": 3, "disagree": 0}, "on_each_pair's_order": {"agree": 2, "disagree": 1}}, "r²SCAN+rVV10 against LDA": {"on_each_member's_sign": {"agree": 3, "disagree": 0}, "on_each_pair's_order": {"agree": 2, "disagree": 1}, "mean_difference": -0.44, "mean_absolute_difference_as_percent_of_the_mean_size": 23.6, "mean_absolute_difference_in_changes_between_members_as_percent_of_their_mean_size": 65.3}, "r²SCAN against LDA": {"on_each_member's_sign": {"agree": 3, "disagree": 0}, "on_each_pair's_order": {"agree": 2, "disagree": 0, "too_close_to_tell": 1}, "mean_difference": -0.23, "mean_absolute_difference_as_percent_of_the_mean_size": 14.8, "mean_absolute_difference_in_changes_between_members_as_percent_of_their_mean_size": 69.5}, "PBEsol against LDA": {"on_each_member's_sign": {"agree": 3, "disagree": 0}, "on_each_pair's_order": {"agree": 3, "disagree": 0}, "mean_difference": -0.123, "mean_absolute_difference_as_percent_of_the_mean_size": 10.2, "mean_absolute_difference_in_changes_between_members_as_percent_of_their_mean_size": 46.3}, "HSE06 against LDA": {"on_each_member's_sign": {"agree": 3, "disagree": 0}, "on_each_pair's_order": {"agree": 3, "disagree": 0}, "mean_difference": -0.333, "mean_absolute_difference_as_percent_of_the_mean_size": 22.9, "mean_absolute_difference_in_changes_between_members_as_percent_of_their_mean_size": 85.3}}}, {"quantity": "the polar phase's d33 with its plane clamped, in pm/V", "methods_and_checks": ["DFT, for one domain at 0 K, from structures that the learned potential PET-MAD proposed. Each functional has its own relaxations. Signs are for an axis along the polarisation, as counted from the fluorite structure. This quantity wasn't checked against measurements in HfO2 or ZrO2."], "members": [{"member": "Si", "note": "No value in r²SCAN+rVV10. It relaxed to a structure nearer to the tetragonal phase."}, {"member": "Ge", "note": "No value in r²SCAN+rVV10. It's unstable against some strain, so nothing that rests on its stiffness is given. In r²SCAN+rVV10 and PBEsol the polar cell lies 26 to 29% of the way from the pure phase to the monoclinic phase, so its piezoelectric constants can be far from an undistorted one's. In r²SCAN+rVV10 and PBEsol the polar cell would deform if it were wholly free.", "LDA": -4.29}, {"member": "Ce", "r²SCAN+rVV10": -4.09, "r²SCAN": -3.43, "PBEsol": -3.42, "LDA": -3.5, "HSE06": -3.09}, {"member": "Ti", "note": "Its own record lists a doubt. The polar phase's softest strain has a modulus of 61 GPa in r²SCAN+rVV10, 44 GPa in r²SCAN, 60 GPa in PBEsol, 82 GPa in LDA and 24 GPa in HSE06, so the constants d that involve it are uncertain.", "r²SCAN+rVV10": -8.08, "r²SCAN": -7.23, "PBEsol": -6.8, "LDA": -5.17, "HSE06": -7.62}, {"member": "Sn", "note": "Its own record lists a doubt. The polar phase's softest strain has a modulus of 67 GPa in r²SCAN+rVV10, 54 GPa in r²SCAN, 64 GPa in PBEsol, 78 GPa in LDA and 38 GPa in HSE06, so the constants d that involve it are uncertain.", "r²SCAN+rVV10": -7.74, "r²SCAN": -7.17, "PBEsol": -7.28, "LDA": -6.43, "HSE06": -8.32}], "agreement": {"margin": 0.05, "all methods": {"on_each_member's_sign": {"agree": 3, "disagree": 0}, "on_each_pair's_order": {"agree": 2, "disagree": 1}}, "r²SCAN+rVV10 against LDA": {"on_each_member's_sign": {"agree": 3, "disagree": 0}, "on_each_pair's_order": {"agree": 2, "disagree": 1}, "mean_difference": -1.6, "mean_absolute_difference_as_percent_of_the_mean_size": 31.9, "mean_absolute_difference_in_changes_between_members_as_percent_of_their_mean_size": 79.2}, "r²SCAN against LDA": {"on_each_member's_sign": {"agree": 3, "disagree": 0}, "on_each_pair's_order": {"agree": 2, "disagree": 1}, "mean_difference": -0.91, "mean_absolute_difference_as_percent_of_the_mean_size": 19.0, "mean_absolute_difference_in_changes_between_members_as_percent_of_their_mean_size": 72.7}, "PBEsol against LDA": {"on_each_member's_sign": {"agree": 3, "disagree": 0}, "on_each_pair's_order": {"agree": 3, "disagree": 0}, "mean_difference": -0.8, "mean_absolute_difference_as_percent_of_the_mean_size": 17.0, "mean_absolute_difference_in_changes_between_members_as_percent_of_their_mean_size": 58.4}, "HSE06 against LDA": {"on_each_member's_sign": {"agree": 3, "disagree": 0}, "on_each_pair's_order": {"agree": 3, "disagree": 0}, "mean_difference": -1.31, "mean_absolute_difference_as_percent_of_the_mean_size": 31.5, "mean_absolute_difference_in_changes_between_members_as_percent_of_their_mean_size": 97.6}}}, {"quantity": "the tetragonal phase's mean static permittivity", "methods_and_checks": ["DFT, for one domain at 0 K, from structures that the learned potential PET-MAD proposed. Each functional has its own relaxations. Against measurements, the static permittivity of stress-free cells in r²SCAN+rVV10 had errors of −31 to +145% (8 values) in HfO2 and its alloys and −11 to +27% (6 values) in ZrO2 and its alloys."], "members": [{"member": "Si", "note": "In every method the tetragonal cell has distorted with the cell's own period, and only 42 to 50% of the Hf and Zr that could have eight bonds keep them. That can halve its permittivity. In r²SCAN+rVV10 the tetragonal cell would deform if it were wholly free, so its permittivity is only that of a held cell. The other methods weren't tested for that.", "PBEsol": 28.8, "LDA": 25.3, "HSE06": 23.7}, {"member": "Ge", "note": "In every method the tetragonal cell has distorted with the cell's own period, and only 42 to 58% of the Hf and Zr that could have eight bonds keep them. That can halve its permittivity.", "r²SCAN+rVV10": 28.4, "r²SCAN": 27.7, "PBEsol": 29.5, "LDA": 32.7, "HSE06": 26.2}, {"member": "Ce", "note": "In every method the tetragonal cell has distorted with the cell's own period, and only 31 to 42% of the Hf and Zr that could have eight bonds keep them. That can halve its permittivity.", "r²SCAN+rVV10": 33.1, "r²SCAN": 33.2, "PBEsol": 35.7, "LDA": 33.2, "HSE06": 32.8}, {"member": "Ti", "note": "In every method the tetragonal cell has distorted with the cell's own period, and only 19 to 58% of the Hf and Zr that could have eight bonds keep them. That can halve its permittivity. In r²SCAN+rVV10 the tetragonal cell would deform if it were wholly free, so its permittivity is only that of a held cell. The other methods weren't tested for that.", "PBEsol": 45.1, "LDA": 40.3, "HSE06": 30.5}, {"member": "Sn", "note": "In r²SCAN and HSE06 the tetragonal cell has distorted with the cell's own period, and only 54 to 69% of the Hf and Zr that could have eight bonds keep them. That can halve its permittivity. The other methods are in a less distorted form. The tetragonal phase's ions don't respond linearly to fields of ±1 MV/cm in r²SCAN+rVV10, so its linear values may hold only for much smaller ones. The tetragonal phase's atoms moved further after its cell was relaxed, which leaves a stress of 0.9 GPa in PBEsol.", "r²SCAN+rVV10": 60.9, "r²SCAN": 75.9, "PBEsol": 52.1, "LDA": 65.8, "HSE06": 106.3}]}, {"quantity": "the monoclinic phase's mean static permittivity", "methods_and_checks": ["DFT, for one domain at 0 K, from structures that the learned potential PET-MAD proposed. Each functional has its own relaxations. Against measurements, the static permittivity of stress-free cells in r²SCAN+rVV10 had errors of −31 to +145% (8 values) in HfO2 and its alloys and −11 to +27% (6 values) in ZrO2 and its alloys."], "members": [{"member": "Si", "note": "In r²SCAN+rVV10 and r²SCAN the monoclinic cell lies 25 to 27% of the way from the pure phase to the tetragonal phase, so its permittivity can be far from an undistorted one's.", "r²SCAN+rVV10": 18.6, "r²SCAN": 18.5, "PBEsol": 18.6, "LDA": 18.0, "HSE06": 17.8}, {"member": "Ge", "note": "In r²SCAN+rVV10, r²SCAN and HSE06 the monoclinic cell lies 26 to 27% of the way from the pure phase to the polar phase, so its permittivity can be far from an undistorted one's.", "r²SCAN+rVV10": 18.7, "r²SCAN": 18.6, "PBEsol": 19.2, "LDA": 18.5, "HSE06": 17.9}, {"member": "Ce", "note": "No value in r²SCAN+rVV10. It distorted past our own limits for counting it as that phase."}, {"member": "Ti", "r²SCAN+rVV10": 21.5, "r²SCAN": 21.9, "PBEsol": 22.1, "LDA": 21.1, "HSE06": 21.6}, {"member": "Sn", "r²SCAN+rVV10": 18.8, "r²SCAN": 19.2, "PBEsol": 19.7, "LDA": 18.3, "HSE06": 18.6}], "agreement": {"margin": 0.2, "all methods": {"on_each_member's_sign": {"agree": 4, "disagree": 0}, "on_each_pair's_order": {"agree": 3, "disagree": 0, "too_close_to_tell": 3}}, "r²SCAN against r²SCAN+rVV10": {"on_each_member's_sign": {"agree": 4, "disagree": 0}, "on_each_pair's_order": {"agree": 3, "disagree": 0, "too_close_to_tell": 3}, "mean_difference": 0.15, "mean_absolute_difference_as_percent_of_the_mean_size": 1.3, "mean_absolute_difference_in_changes_between_members_as_percent_of_their_mean_size": 22.7}, "PBEsol against r²SCAN+rVV10": {"on_each_member's_sign": {"agree": 4, "disagree": 0}, "on_each_pair's_order": {"agree": 3, "disagree": 0, "too_close_to_tell": 3}, "mean_difference": 0.5, "mean_absolute_difference_as_percent_of_the_mean_size": 2.6, "mean_absolute_difference_in_changes_between_members_as_percent_of_their_mean_size": 31.8}, "LDA against r²SCAN+rVV10": {"on_each_member's_sign": {"agree": 4, "disagree": 0}, "on_each_pair's_order": {"agree": 3, "disagree": 0, "too_close_to_tell": 3}, "mean_difference": -0.425, "mean_absolute_difference_as_percent_of_the_mean_size": 2.2, "mean_absolute_difference_in_changes_between_members_as_percent_of_their_mean_size": 14.8}, "HSE06 against r²SCAN+rVV10": {"on_each_member's_sign": {"agree": 4, "disagree": 0}, "on_each_pair's_order": {"agree": 3, "disagree": 0, "too_close_to_tell": 3}, "mean_difference": -0.425, "mean_absolute_difference_as_percent_of_the_mean_size": 2.4, "mean_absolute_difference_in_changes_between_members_as_percent_of_their_mean_size": 37.5}}}]}